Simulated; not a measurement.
{"formula": "Co5Ge3", "space_group": "Cmmm", "property": "magnetic ground state among collinear orders", "method": {"name": "r²SCAN", "program": "dft", "known_error": "On metals of V to Ni other than oxides and halides in our tests, it told rightly whether a magnet has a net moment or is an antiferromagnet in 82 of 96, made strong magnets' net moments 14% too large on average, and gave moments to 13 of 22 that have no magnetic order. Its competing phases and elements may have used any of our builds. Put on one zero, their energies agreed within 0.13 meV per atom in nine of ten, but about one magnetic run in fifty ended in another state."}, "notes": ["The moments are spins alone, and a site's is that within a sphere whose radius is about 0.4 of its atom's shortest bond.", "A label such as Co1 counts that element's sites, in the structure's order.", "r²SCAN puts the magnetic metals Cr, Fe and Co too low in energy beside many of their compounds, so one that has been made can seem unstable, most of all where that element is among its competing phases.", "Plain r²SCAN's moments in the antiferromagnetic metals that we tested were about right where the measured ones are large, but 1 to 2 μB too high where those are about 2 μB or less. Plain r²SCAN also gives moments, small or large, to many metals that have no magnetic order."], "caution": "Some of these results are doubtful; see the notes after them.", "values": {"magnetic_order": "antiferromagnetic", "kind_of_order_is_decided_in_this_method": true, "net_moment_μB_per_formula_unit": 0.0, "site_moments_μB": {"Co1": [1.44, -1.44], "Co2": [1.26, -1.26]}, "list_of_orders": [{"order": "the ground state's order (spins opposed in none of the Co1–Co2 pairs at 2.47 Å and half of the Co2–Co2 pairs at 3.84 Å)", "energy_meV_per_magnetic_atom": -23}, {"order": "parallel spins", "energy_meV_per_magnetic_atom": 0}, {"order": "spins opposed in half of the Co1–Co2 pairs at 2.47 Å and all of the Co2–Co2 pairs at 3.84 Å", "energy_meV_per_magnetic_atom": 51}]}, "structure": {"cell": {"a": 6.437, "b": 7.53, "c": 3.809}, "sites": [["Co", "2a", 0, 0, 0], ["Co", "4e", 0.25, 0.25, 0], ["Co", "4h", 0.2936, 0, 0.5], ["Ge", "2b", 0.5, 0, 0], ["Ge", "4j", 0, 0.2059, 0.5]], "relaxed_in": "r²SCAN", "starting_structure": "a calculated one from the Alexandria database"}, "ground_state": {"method": "r²SCAN", "program": "dft", "energy_above_hull_meV_per_atom": 97}, "notes_on_the_results": {"notes": ["By their coarse meshes of k-points, the list's energies can be several meV off.", "Another structure of this formula, one built by analogy with a form of Ni₅Ge₃, in space group C2/c, lies 19 meV per atom below the crystal.", "Spins are parallel out to 3.77 Å, and opposed in all of the Co1–Co1 pairs at 3.81 Å and in all of the Co2–Co2 pairs at 3.81 Å. The spins form alternating (001) layers, 3.8 Å apart.", "This is the lowest state found from 21 collinear starts. The list's distances and energies, per magnetic atom, are from rougher runs with fewer k-points, on the structure relaxed from parallel spins. With the two compared states relaxed and with the full k-points, this state lies 37 meV per magnetic atom below parallel spins. The list leaves out further states, from +52 up. The atoms that count as magnetic here are 3/5 of the Co."]}}